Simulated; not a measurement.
{"formula": "LaCu", "space_group": "Pnma", "property": "orbital make-up of the electronic states", "method": {"name": "r²SCAN, with Löwdin's projections of the states", "program": "our DFT code", "known_error": "In our tests on 61 crystals, our DFT code and VASP agreed within 0.05 eV on a centre and 1 point on a share nine times in ten, but another choice of orbitals often changes a share by 10 to 60% of itself, and typically moves a centre by 0.1 eV, or by 0.3 for an early metal's d and 0.7 for a metal's p."}, "notes": ["Our DFT code projects the states on free atoms' orbitals, made orthogonal by Löwdin's method, and our own script averages over energy, so counts and shares are approximate.", "A shell's centre is the mean energy of the middle 80% of its filled states, over all its element's atoms, and its marks are the means around their 10% and 90% points. Its count includes its share of the bonds, so a formally empty shell has one too.", "Energies are from the Fermi level, and states are counted down to −12 eV, or −17 for La 5d. A shell may have gaps between its marks, so its centre is a mean and needn't be a level. Weight in a distant band can pull a mark far out, and the centre too.", "Densities of states are of both spins, and are converged to about 5%, except beside narrow peaks and in dips. Those at the Fermi level are averaged over about 0.1 eV, so beside a steep edge they take in its tail.", "The rest of the states lies in shells that aren't named, such as most elements' outer s, or in no orbital, as between the atoms. Most metals' empty p shells aren't projected on, so their neighbours' counts and shares take in part of that weight.", "The d shell of La is wide enough to take in part of the neighbours' states, so its weight in the filled states and at the Fermi level can be too high.", "The f shell of La is empty in the free atom, so its count is mixed in from other states, and its weight in the filled states and at the Fermi level depends much on the projection."], "structure": {"cell": {"a": 7.668, "b": 4.617, "c": 5.555}, "sites": [["La", "4c", 0.1749, 0.25, 0.0934], ["Cu", "4c", 0.0321, 0.25, 0.5961]], "relaxed_in": "r²SCAN", "starting_structure": "a calculated one from the Materials Project"}, "values": {"filled_shells": {"La 5d": {"electrons_per_atom": 2.4, "centre_eV": -1.62, "lower_mark_eV": -3.9, "upper_mark_eV": -0.2}, "La 4f": {"electrons_per_atom": 0.1, "centre_eV": -1.56, "lower_mark_eV": -3.6, "upper_mark_eV": -0.1}, "Cu 3d": {"electrons_per_atom": 9.7, "centre_eV": -3.21, "lower_mark_eV": -3.7, "upper_mark_eV": -2.6}}, "states_at_the_fermi_level_per_eV_per_atom": 0.6, "mean_states_per_eV_per_atom_in_ranges_from_the_fermi_level": {"−1.5 to 0 eV": 0.66, "−0.3 to 0 eV": 0.94, "0 to 0.3 eV": 0.48, "0 to 1.5 eV": 1.14}, "shares_at_the_fermi_level_percent": {"La 5d": 69, "La 4f": 6, "Cu 3d": 5, "the rest": 19}, "states_at_the_fermi_level_per_eV_per_atom_of_its_element": {"La 5d": 0.84, "La 4f": 0.076, "Cu 3d": 0.061}}, "ground_state": {"method": "r²SCAN", "program": "our DFT code", "energy_above_hull_meV_per_atom": 0, "magnetic_order": "none"}, "notes_on_the_results": {"notes": ["Within 1.5 eV of the Fermi level the density of states, per eV and atom and averaged over about 0.1 eV, is highest (1.61) at +1.15 eV. Within 1.5 eV of the Fermi level it is lowest (0.098) at −1.45 eV."]}, "run_times": {"this_property": ["Our DFT code, r²SCAN single point with density of states (8 atoms, 280 k-points, 1,512-point k-mesh for the density of states): 15 s on 16 vCPUs (AMD EPYC)."]}}